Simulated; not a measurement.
{"formula": "K2Y(CO3)(PO4)", "space_group": "P2_1/m", "property": "Bader charges", "method": {"name": "r²SCAN, with Bader's analysis of the density", "program": "our DFT code", "known_error": "In our tests on over 100 crystals, our DFT code's and VASP's mean charges of an element differed by 0.01 e in the median, and by about 0.3 e at most, in perchlorates, where our DFT code's match a calculation with all the electrons."}, "notes": ["Sites are numbered by element in the order of the structure's list, and are given only where an element's atoms differ by 0.05 e or more.", "A Bader charge is not an oxidation state: in a salt it's usually smaller, and in an alloy it also counts how the atoms share the space.", "Our own script averages the atoms' charges, and gives any maximum of the density on a bond between two like atoms of a non-metal or metalloid to those atoms.", "The remaining notes are on the crystal's structure and ground state.", "The gap in r²SCAN is typically 20 to 30% too narrow, by our tests."], "structure": {"cell": {"a": 5.632, "b": 7.079, "c": 10.014, "beta": 90.3}, "sites": [["K", "4f", 0.2575, 0.0194, 0.2159], ["Y", "2e", 0.2044, 0.25, 0.622], ["C", "2e", 0.2565, 0.25, 0.8935], ["P", "2e", 0.7107, 0.25, 0.4331], ["O", "2e", 0.0473, 0.25, 0.8375], ["O", "2e", 0.2894, 0.25, 0.0166], ["O", "2e", 0.4337, 0.25, 0.8083], ["O", "2e", 0.4352, 0.25, 0.4393], ["O", "2e", 0.8121, 0.25, 0.5776], ["O", "4f", 0.2034, 0.5707, 0.6389]], "relaxed_in": "r²SCAN", "starting_structure": "a calculated one from the Materials Project"}, "values": {"mean_charges_e": {"K": 0.89, "Y": 2.31, "C": 2.35, "P": 3.87, "O": -1.47}, "charges_of_unlike_sites_e": {"O1": -1.33, "O2": -1.34, "O3": -1.32, "O4": -1.58, "O5": -1.57, "O6": -1.58}, "mean_basin_volumes_Å3": {"K": 19.8, "Y": 13.2, "C": 3.5, "P": 2.9, "O": 17.5}}, "ground_state": {"method": "r²SCAN", "program": "our DFT code", "energy_above_hull_meV_per_atom": 54, "magnetic_order": "none"}, "notes_on_the_results": {"notes": ["The basins leave out 9% of the cell, where the density is under 0.001 electrons per bohr³."]}, "run_times": {"this_property": ["Our DFT code, r²SCAN single point with Bader charges (24 atoms, 96 k-points): 19 s on 16 vCPUs (Intel Xeon)."]}}